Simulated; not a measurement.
{"case": "Sb in place of Si at the interface of SiO₂ on Si(001), graded model", "method": "The results below are calculated by density functional theory, and not measured. Each follows the name of its functional. The learned potential PET-MAD relaxed 277 starting structures. From its lowest, undistorted sites and displacements of the best, r²SCAN in our DFT code (PAW, 500 eV, Gaussian smearing of 0.1 eV) relaxed 32 to 0.02 eV/Å on a shifted 3×3 k-mesh, and gave the listed sites' values on 6×6. The slab has a dipole correction. Its two ends are held, at the distance that PET-MAD's relaxation or else the clean cell gave, unless r²SCAN's stress across it was over 0.3 GPa and so reset that. HSE06, also in our DFT code, ran on the whole cell at r²SCAN's structures. Its value is its difference from r²SCAN on 3×3, added to r²SCAN's. Taking that on 2×2 instead moves the energies and shifts that are given by up to 0.02 eV. For the lower density, only each region's lowest site, and any undistorted rival of a distorted one, were relaxed again by r²SCAN in a wider cell, with spin where they had it and values on 3×3. The meshes leave a change of under about 0.03 eV between the densities unresolved. A site has spin only where a moment is given, but HSE06 also allows it on the others that have no wide gap. Nothing has spin–orbit coupling.", "check_against_measurements": "This method failed its check against measurements: at Si/SiO₂, r²SCAN missed six segregation energies from silicon's interior by 0.46 eV (root mean square), binding all five donors and acceptors 0.4 to 0.5 eV too weakly, and HSE06 did no better. Four energies that involve the oxide's interior put the dopant 2.5 to 4.6 eV too high there, and five potential steps missed measured changes in the band offset, mostly at unknown densities of dopant, by 1.06 eV, against 0.64 eV for guessing no change. No measurement tested the offsets themselves, which site is lowest, or any interface but SiO₂ on Si and on SiC.", "numerical_checks": "In 13 cases at insulators, r²SCAN single points in VASP came within 0.06 eV of our DFT code's for one segregation energy each and any shift, and a finer k-mesh moved those by up to 0.03 eV. A longer search found one lower site for that energy, of N by 0.18 eV, and a form of Se in Si that only a dense sheet can take.", "limits": "This is one ordered interface at 0 K, with one dopant atom in each cell. It has no steps, dislocations, vacancies, clusters or second phases, which can dominate a real sample, and nothing tests whether so much of the dopant would dissolve.", "interface": "Calculated figures here are r²SCAN's, unless another method is named. The slab has 30 Å of Si(001), at r²SCAN's lattice constant (a = 5.444 Å), under 15 Å of SiO₂. The oxide is one small network of SiO₄ tetrahedra, of about 2.1 g/cm³ on average, which stands in for the glass but repeats with the cell. The middle of its widest cage is about 3.1 Å from the nearest atom. No bond dangles, and hydrogen closes both outer faces. The cell has four Si atoms that bond both to O and to the semiconductor, with which they are counted. They lie over 2.4 Å of height, and of them one has one O neighbour, two have two O neighbours and one has three O neighbours. One O atom bridges two of them. It is from 256 networks that were annealed by switching bonds under a model of springs. Of the denser ones with this bonding, the learned potential PET-MAD picked and annealed four of low energy, and r²SCAN's energies chose among those. A real interface has many local structures, and this is only one. It was relaxed in r²SCAN with its top free, and its outer atoms at both ends are held from then on. Two dozen coolings of 3 ps with PET-MAD, which began at 700 to 1900 K, all returned to it.", "definitions": "The segregation energy is that of the cell with Sb on the lowest site found at the interface, less that with it on the lowest found in one side's interior, both in place of Si. It is negative where the dopant prefers the interface, which reaches from about 4.2 Å under the boundary to 3.5 Å over it. The boundary is the height at which Si, below, meets SiO₂. The energies in sites count from that lowest site at the interface. Every cell is neutral and has one dopant, so in an interior too the dopants form a sheet. Its carriers can pass to the other side, 1 to 2 nm away, so that reference isn't a bulk crystal's at a set Fermi level. The shift, or potential step, is the rise that the dopant gives to the bands of SiO₂ against those of Si, from the electrostatic potential at each side's deep atoms. Sb was also tried in place of O or as an interstitial, with DFT only where the potential put that near the lowest. Sites that replace different atoms are compared at the chemical potentials that the crystals Si and SiO₂ set, which is the oxygen-poor limit, with silica or germania in the quartz form.", "warnings": ["Some of these results are doubtful; see the notes after them."], "dopant_density_in_1e14_per_cm2": 1.69, "segregation_energy_eV": {"from the interior of Si": {"r2SCAN": 0.06, "HSE06": 0.07}, "from the interior of SiO₂": {"r2SCAN": null, "HSE06": null}}, "potential_step_eV": {"r2SCAN": -0.55, "HSE06": -0.55}, "lowest_site_at_the_interface": {"relaxed_in": "r2SCAN", "place": "the third atomic layer of Si", "sort": "in place of Si", "height_over_the_boundary_A": -3.7, "neighbours": "4 Si at 2.59 to 2.61 Å", "replaces_atom": 11}, "partition_energy_eV": {"inside SiO₂ less inside Si": {"r2SCAN": null, "HSE06": null}}, "at_a_lower_density_in_r2SCAN": {"dopant_density_in_1e14_per_cm2": 0.84, "segregation_energy_eV": {"from the interior of Si": 0.01, "from the interior of SiO₂": null}, "potential_step_eV": -0.34, "neighbours_at_the_interface": "4 Si at 2.58 to 2.59 Å"}, "sites": [{"relaxed_in": "r2SCAN", "place": "the interior of Si", "sort": "in place of Si", "height_over_the_boundary_A": -14.7, "neighbours": "4 Si at 2.57 Å", "replaces_atom": 42, "counts_as_the_interface": false, "energy_eV": {"r2SCAN": -0.06, "HSE06": -0.07}}, {"relaxed_in": "r2SCAN", "place": "the sixth atomic layer of Si", "sort": "in place of Si", "height_over_the_boundary_A": -7.9, "neighbours": "4 Si at 2.57 to 2.58 Å", "replaces_atom": 21, "counts_as_the_interface": false, "energy_eV": {"r2SCAN": 0.0}, "raises_the_upper_ends_levels_against_the_lowers_by_eV": {"r2SCAN": -0.3}}, {"relaxed_in": "r2SCAN", "place": "the third atomic layer of Si", "sort": "in place of Si", "height_over_the_boundary_A": -3.7, "neighbours": "4 Si at 2.59 to 2.61 Å", "replaces_atom": 11, "counts_as_the_interface": true, "energy_eV": {"r2SCAN": 0.0, "HSE06": 0.0}, "potential_step_eV": {"r2SCAN": -0.55, "HSE06": -0.55}}, {"relaxed_in": "r2SCAN", "place": "the second atomic layer of Si", "sort": "in place of Si", "height_over_the_boundary_A": -2.4, "neighbours": "4 Si at 2.57 to 2.59 Å", "replaces_atom": 8, "counts_as_the_interface": true, "energy_eV": {"r2SCAN": 0.06}, "potential_step_eV": {"r2SCAN": -0.78}}, {"relaxed_in": "r2SCAN", "place": "the second atomic layer of Si", "sort": "in place of Si", "height_over_the_boundary_A": -2.4, "neighbours": "4 Si at 2.57 to 2.60 Å", "replaces_atom": 5, "counts_as_the_interface": true, "energy_eV": {"r2SCAN": 0.08}, "potential_step_eV": {"r2SCAN": -0.72}}, {"relaxed_in": "r2SCAN", "place": "the second atomic layer of Si", "sort": "in place of Si", "height_over_the_boundary_A": -1.1, "neighbours": "4 Si at 2.58 to 2.66 Å", "replaces_atom": 108, "counts_as_the_interface": true, "energy_eV": {"r2SCAN": 0.01, "HSE06": 0.0}, "potential_step_eV": {"r2SCAN": -1.15, "HSE06": -1.16}}, {"relaxed_in": "r2SCAN", "place": "the first atomic layer of Si", "sort": "in place of Si", "height_over_the_boundary_A": -1.1, "neighbours": "1 O at 2.06 Å and 3 Si at 2.58 to 2.67 Å", "replaces_atom": 100, "largest_move_of_another_atom_A": 0.8, "moment_muB": {"r2SCAN": 1.0}, "counts_as_the_interface": true, "energy_eV": {"r2SCAN": 1.1}, "potential_step_eV": {"r2SCAN": 0.34}}, {"relaxed_in": "r2SCAN", "place": "the interior of SiO₂", "sort": "in place of Si", "height_over_the_boundary_A": 6.1, "neighbours": "4 O at 1.91 to 2.01 Å", "replaces_atom": 3, "moved_off_that_site_A": 0.5, "largest_move_of_another_atom_A": 1.0, "moment_muB": {"r2SCAN": 1.0}, "counts_as_the_interface": false, "energy_eV": {"r2SCAN": 5.46, "HSE06": 5.51}, "raises_the_upper_ends_levels_against_the_lowers_by_eV": {"r2SCAN": 0.3}}, {"relaxed_in": "r2SCAN", "place": "the interior of SiO₂", "sort": "in place of O", "height_over_the_boundary_A": 6.5, "neighbours": "2 Si at 2.51 to 2.53 Å", "replaces_atom": 129, "moved_off_that_site_A": 1.3, "largest_move_of_another_atom_A": 0.7, "moment_muB": {"r2SCAN": 1.0}, "counts_as_the_interface": false, "energy_eV": {"r2SCAN": 0.93}, "raises_the_upper_ends_levels_against_the_lowers_by_eV": {"r2SCAN": 0.11}}, {"relaxed_in": "r2SCAN", "place": "the interior of SiO₂", "sort": "in place of Si", "height_over_the_boundary_A": 7.2, "neighbours": "4 O at 1.90 to 2.00 Å", "replaces_atom": 111, "largest_move_of_another_atom_A": 0.7, "moment_muB": {"r2SCAN": 1.0}, "counts_as_the_interface": false, "energy_eV": {"r2SCAN": 5.48}, "raises_the_upper_ends_levels_against_the_lowers_by_eV": {"r2SCAN": 0.36}}, {"relaxed_in": "r2SCAN", "place": "the interior of SiO₂", "sort": "in place of O", "height_over_the_boundary_A": 8.8, "neighbours": "2 Si at 2.51 to 2.55 Å", "replaces_atom": 128, "moved_off_that_site_A": 1.4, "largest_move_of_another_atom_A": 0.6, "moment_muB": {"r2SCAN": 1.0}, "counts_as_the_interface": false, "energy_eV": {"r2SCAN": 1.05}, "raises_the_upper_ends_levels_against_the_lowers_by_eV": {"r2SCAN": -0.11}}], "change_in_an_electrons_potential_energy": {"about": "In r²SCAN, with the dopant on that lowest site: the median over the other atoms in slices of 4 Å, against the deep atoms of Si.", "height_over_the_boundary_A": [-29, -26, -22, -17, -13, -10, -7, -2, 2, 6, 10, 14], "eV": [0.01, 0.01, 0.0, -0.02, -0.07, -0.15, -0.36, -0.51, -0.54, -0.54, -0.55, -0.55]}, "why_null": ["For r²SCAN's segregation energy from SiO₂, HSE06's segregation energy from SiO₂, r²SCAN's partition energy, HSE06's partition energy and the lower density's energy from SiO₂: such values for the interior of SiO₂ missed measurements by 2.5 eV or more, so the calculated energies in the oxide are given only in sites."], "structures": {"about": "Cartesian positions in Å, both relaxed in r²SCAN. The doped one has the lowest site at the interface, and began from PET-MAD's relaxed structure. Atoms count from 1.", "cell": [[7.6995, 0.0, 0.0], [0.0, 7.6995, 0.0], [0.0, 0.0, 59.8779]], "boundary_z": 37.13, "held_atoms": [81, 82, 83, 84, 85, 86, 87, 88, 89, 90, 91, 92, 93, 94, 95, 96, 101, 103, 118, 119, 120, 121, 125, 127, 134, 141, 150, 156, 159], "clean": ["Si 2.568 6.388 47.371", "Si 4.030 1.431 51.737", "Si 6.597 5.967 43.542", "Si 6.561 5.600 51.780", "Si 5.787 2.005 34.659", "Si 5.857 5.680 34.618", "Si 1.823 2.038 34.635", "Si 1.973 5.717 34.680", "Si 5.777 3.834 33.173", "Si 5.808 0.004 33.382", "Si 1.896 0.014 33.392", "Si 1.933 3.883 33.189", "Si 3.851 3.862 31.847", "Si 3.850 0.024 32.026", "Si 0.005 7.698 31.972", "Si 0.009 3.863 31.849", "Si 3.856 1.898 30.569", "Si 3.845 5.834 30.579", "Si 0.018 1.902 30.561", "Si 7.693 5.812 30.549", "Si 5.783 1.913 29.209", "Si 5.764 5.813 29.202", "Si 1.937 1.907 29.198", "Si 1.928 5.809 29.204", "Si 5.772 3.861 27.868", "Si 5.777 0.014 27.820", "Si 1.929 0.007 27.816", "Si 1.933 3.859 27.865", "Si 3.853 3.858 26.494", "Si 3.854 0.010 26.463", "Si 0.002 0.010 26.465", "Si 0.002 3.861 26.503", "Si 3.851 1.941 25.117", "Si 3.854 5.776 25.119", "Si 0.001 1.944 25.123", "Si 0.002 5.775 25.122", "Si 5.777 1.939 23.759", "Si 5.778 5.777 23.758", "Si 1.925 1.939 23.759", "Si 1.927 5.778 23.760", "Si 5.777 3.857 22.392", "Si 5.778 0.008 22.403", "Si 1.926 0.008 22.404", "Si 1.927 3.858 22.393", "Si 3.852 3.857 21.034", "Si 3.852 0.007 21.042", "Si 0.002 0.007 21.040", "Si 0.002 3.857 21.033", "Si 3.852 1.929 19.677", "Si 3.851 5.783 19.677", "Si 0.002 1.930 19.676", "Si 0.002 5.783 19.676", "Si 5.776 1.929 18.315", "Si 5.776 5.781 18.315", "Si 1.927 1.929 18.315", "Si 1.927 5.781 18.315", "Si 5.776 3.855 16.956", "Si 5.776 0.005 16.953", "Si 1.927 0.005 16.953", "Si 1.927 3.855 16.956", "Si 3.851 3.854 15.594", "Si 3.851 0.004 15.593", "Si 0.001 0.004 15.593", "Si 0.001 3.854 15.595", "Si 3.851 1.929 14.233", "Si 3.851 5.778 14.233", "Si 0.001 1.929 14.233", "Si 0.001 5.778 14.233", "Si 5.776 1.928 12.872", "Si 5.776 5.777 12.872", "Si 1.926 1.928 12.872", "Si 1.926 5.777 12.872", "Si 5.775 3.852 11.512", "Si 5.775 0.002 11.512", "Si 1.926 0.002 11.512", "Si 1.926 3.852 11.512", "Si 3.850 3.850 10.153", "Si 3.850 0.000 10.153", "Si 0.001 0.000 10.153", "Si 0.001 3.850 10.153", "Si 3.850 1.925 8.796", "Si 3.850 5.775 8.796", "Si 0.000 1.925 8.796", "Si 0.000 5.775 8.796", "Si 5.775 1.925 7.435", "Si 5.775 5.775 7.435", "Si 1.925 1.925 7.435", "Si 1.925 5.775 7.435", "H 5.775 0.771 6.500", "H 5.775 3.079 6.500", "H 5.775 6.929 6.500", "H 5.775 4.621 6.500", "H 1.925 3.079 6.500", "H 1.925 0.771 6.500", "H 1.925 4.621 6.500", "H 1.925 6.929 6.500", "Si 0.177 2.586 46.601", "Si 3.782 2.265 35.870", "Si 1.968 2.787 40.351", "Si 0.054 5.089 35.896", "Si 3.562 6.149 51.914", "Si 5.222 1.011 42.719", "Si 6.892 2.528 52.227", "Si 1.234 5.495 49.870", "Si 0.532 6.769 38.531", "Si 7.414 2.028 38.225", "Si 2.135 0.528 42.471", "Si 7.648 2.681 35.967", "Si 1.035 5.633 41.309", "Si 4.875 1.760 39.806", "Si 5.565 3.366 44.715", "Si 3.322 1.233 48.821", "Si 3.211 3.492 46.707", "Si 3.588 7.570 38.010", "Si 0.654 2.492 49.526", "Si 0.760 7.583 45.197", "Si 3.961 5.340 35.943", "H 6.819 6.610 52.815", "H 3.142 5.327 53.054", "H 0.042 1.942 53.266", "H 2.922 2.355 52.011", "O 1.807 4.256 40.994", "O 3.630 0.902 42.907", "O 3.693 2.490 47.881", "O 3.697 7.689 52.402", "O 5.963 2.483 38.836", "O 7.405 2.079 50.753", "O 7.341 6.458 44.896", "O 5.580 4.763 43.894", "O 7.361 0.404 38.304", "O 3.516 2.643 39.888", "O 1.212 0.543 43.791", "O 2.082 7.198 38.421", "O 7.496 5.895 50.487", "O 1.323 6.080 48.367", "O 2.015 6.887 45.939", "O 6.767 3.418 45.792", "O 3.627 1.186 37.077", "O 0.258 6.149 39.990", "O 1.409 3.886 49.855", "O 2.456 6.091 50.737", "O 4.260 1.256 50.134", "O 0.161 1.038 46.144", "O 1.773 1.347 49.299", "O 3.419 5.029 47.173", "O 0.106 5.670 37.434", "O 1.650 3.222 46.357", "O 7.663 5.383 42.481", "O 4.461 0.262 39.309", "O 5.377 2.005 52.412", "O 2.099 6.760 41.785", "O 1.592 1.641 41.432", "O 5.844 7.239 42.902", "O 5.568 1.587 41.251", "O 5.809 2.067 43.785", "O 6.939 4.140 52.375", "O 3.506 7.542 48.014", "O 4.115 3.218 45.406", "O 4.997 5.633 51.344", "O 0.955 2.624 39.094", "O 4.197 6.286 37.255", "O 3.854 3.791 36.489", "O 7.491 2.657 48.172"], "doped": ["Si 2.567 6.391 47.371", "Si 4.030 1.431 51.737", "Si 6.595 5.969 43.545", "Si 6.561 5.600 51.780", "Si 5.814 1.992 34.597", "Si 5.895 5.688 34.562", "Si 1.855 2.226 34.729", "Si 2.031 5.541 34.767", "Si 5.804 3.835 33.123", "Si 5.840 0.001 33.319", "Sb 1.927 0.022 33.375", "Si 1.948 3.891 33.113", "Si 3.880 3.855 31.783", "Si 4.019 0.017 31.820", "Si -0.116 7.698 31.753", "Si 0.020 3.864 31.769", "Si 3.878 1.929 30.443", "Si 3.865 5.791 30.452", "Si 0.013 1.935 30.425", "Si 7.689 5.777 30.412", "Si 5.790 1.932 29.065", "Si 5.770 5.786 29.060", "Si 1.947 1.911 29.084", "Si 1.938 5.795 29.087", "Si 5.772 3.856 27.697", "Si 5.779 0.009 27.702", "Si 1.935 0.003 27.703", "Si 1.936 3.854 27.732", "Si 3.845 3.853 26.343", "Si 3.856 0.005 26.338", "Si 0.007 0.004 26.344", "Si 0.012 3.855 26.355", "Si 3.848 1.930 24.981", "Si 3.850 5.777 24.983", "Si 0.006 1.932 24.988", "Si 0.007 5.776 24.987", "Si 5.778 1.931 23.626", "Si 5.779 5.775 23.626", "Si 1.925 1.928 23.618", "Si 1.927 5.779 23.619", "Si 5.778 3.853 22.259", "Si 5.777 0.003 22.263", "Si 1.925 0.003 22.256", "Si 1.926 3.853 22.257", "Si 3.852 3.852 20.897", "Si 3.853 0.003 20.898", "Si 0.000 0.003 20.897", "Si 0.001 3.853 20.895", "Si 3.852 1.927 19.535", "Si 3.852 5.778 19.535", "Si 0.001 1.927 19.534", "Si 0.000 5.778 19.534", "Si 5.776 1.927 18.171", "Si 5.775 5.777 18.171", "Si 1.926 1.927 18.173", "Si 1.926 5.777 18.173", "Si 5.775 3.852 16.809", "Si 5.775 0.002 16.809", "Si 1.926 0.002 16.810", "Si 1.926 3.852 16.810", "Si 3.850 3.851 15.447", "Si 3.850 0.002 15.447", "Si 0.001 0.002 15.447", "Si 0.001 3.851 15.448", "Si 3.850 1.926 14.085", "Si 3.850 5.776 14.085", "Si 0.001 1.926 14.085", "Si 0.001 5.776 14.085", "Si 5.775 1.926 12.723", "Si 5.775 5.776 12.723", "Si 1.925 1.926 12.723", "Si 1.926 5.776 12.723", "Si 5.775 3.851 11.361", "Si 5.775 0.001 11.361", "Si 1.925 0.001 11.361", "Si 1.925 3.851 11.361", "Si 3.850 3.850 10.000", "Si 3.850 0.000 10.000", "Si 0.000 0.000 10.000", "Si 0.000 3.850 10.000", "Si 3.850 1.925 8.641", "Si 3.850 5.775 8.641", "Si 0.000 1.925 8.641", "Si 0.000 5.775 8.641", "Si 5.775 1.925 7.280", "Si 5.775 5.775 7.280", "Si 1.925 1.925 7.280", "Si 1.925 5.775 7.280", "H 5.775 0.771 6.345", "H 5.775 3.079 6.345", "H 5.775 6.929 6.345", "H 5.775 4.621 6.345", "H 1.925 3.079 6.345", "H 1.925 0.771 6.345", "H 1.925 4.621 6.345", "H 1.925 6.929 6.345", "Si 0.178 2.588 46.605", "Si 3.869 2.282 35.880", "Si 1.975 2.791 40.364", "Si 0.042 5.083 35.903", "Si 3.562 6.149 51.914", "Si 5.217 1.013 42.735", "Si 6.892 2.528 52.227", "Si 1.234 5.495 49.870", "Si 0.556 6.775 38.525", "Si 7.420 2.041 38.249", "Si 2.137 0.529 42.482", "Si 7.614 2.696 35.985", "Si 1.057 5.632 41.322", "Si 4.875 1.761 39.820", "Si 5.569 3.367 44.721", "Si 3.323 1.234 48.822", "Si 3.212 3.494 46.710", "Si 3.625 7.565 37.997", "Si 0.656 2.492 49.528", "Si 0.755 7.586 45.200", "Si 4.068 5.313 35.967", "H 6.819 6.610 52.815", "H 3.142 5.327 53.054", "H 0.042 1.942 53.266", "H 2.922 2.355 52.011", "O 1.825 4.247 41.038", "O 3.624 0.918 42.932", "O 3.695 2.495 47.886", "O 3.697 7.689 52.402", "O 5.968 2.487 38.860", "O 7.405 2.079 50.753", "O 7.337 6.459 44.900", "O 5.585 4.758 43.892", "O 7.392 0.420 38.351", "O 3.518 2.647 39.892", "O 1.200 0.546 43.793", "O 2.108 7.183 38.359", "O 7.496 5.895 50.487", "O 1.323 6.080 48.368", "O 2.012 6.891 45.939", "O 6.770 3.425 45.799", "O 3.685 1.175 37.057", "O 0.313 6.139 39.982", "O 1.411 3.886 49.858", "O 2.456 6.091 50.737", "O 4.262 1.254 50.135", "O 0.157 1.040 46.149", "O 1.774 1.348 49.301", "O 3.419 5.033 47.173", "O 0.078 5.703 37.424", "O 1.653 3.221 46.359", "O 7.663 5.400 42.478", "O 4.459 0.265 39.319", "O 5.377 2.005 52.412", "O 2.120 6.756 41.808", "O 1.595 1.626 41.425", "O 5.829 7.237 42.912", "O 5.561 1.587 41.267", "O 5.816 2.063 43.800", "O 6.939 4.140 52.375", "O 3.506 7.545 48.012", "O 4.118 3.220 45.410", "O 4.997 5.633 51.344", "O 0.960 2.661 39.104", "O 4.268 6.286 37.263", "O 4.072 3.774 36.554", "O 7.492 2.660 48.175"]}, "notes_on_the_results": {"warnings": ["In r²SCAN a site in the second atomic layer of Si is only 0.01 eV over the interface's lowest and gives a shift of −1.15 eV, so the shift hangs on which is taken.", "In r²SCAN a site in the second atomic layer of Si is only 0.06 eV over the interface's lowest and gives a shift of −0.78 eV, so the shift hangs on which is taken.", "In r²SCAN a site in the second atomic layer of Si is only 0.08 eV over the interface's lowest and gives a shift of −0.72 eV, so the shift hangs on which is taken.", "The doped cell has a partly filled band. So its step includes the band bending in Si by any carriers that balance the dopant's charge, and isn't a change in the band offset."]}, "run_times": ["r²SCAN relaxation in our DFT code, 51 runs (163 to 326 atoms): 84 to 2,311 s each on 16 vCPUs (AMD EPYC).", "search of the dopant's sites with the learned potential PET-MAD (163 atoms): 1,203 s on 16 vCPUs (AMD EPYC).", "r²SCAN single point in our DFT code, 26 runs (2 to 326 atoms): 4 to 328 s each on 16 vCPUs (AMD EPYC).", "r²SCAN single point in our DFT code, 6 runs (163 to 326 atoms): 284 to 528 s each on 32 vCPUs (AMD EPYC).", "HSE06 single point in our DFT code, 6 runs (163 atoms): 118 to 518 s each on 32 vCPUs (AMD EPYC).", "HSE06 single point in our DFT code, 4 runs (163 atoms): 116 to 282 s each on 16 vCPUs (AMD EPYC).", "run in our DFT code that needed a larger machine (163 atoms): 713 s on 16 vCPUs (AMD EPYC).", "r²SCAN relaxation in our DFT code (326 atoms): 674 s on 32 vCPUs (AMD EPYC).", "r²SCAN band edges of a bulk crystal in our DFT code, 2 runs (2 atoms): 4 to 5 s each on 16 vCPUs (AMD EPYC).", "HSE06 band edges of a bulk crystal in our DFT code (2 atoms): 6 s on 16 vCPUs (AMD EPYC)."]}